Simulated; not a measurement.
{"formula": "Sr2LuRhO6", "space_group": "P2_1/c", "property": "relaxed structure and formation energy", "method": {"name": "r²SCAN", "program": "dft", "known_error": "On oxides and halides in our tests, it missed measured formation enthalpies by 0.07 eV per atom and volumes by 1% on average. Its competing phases and elements may have used any of our builds. Put on one zero, their energies agreed within 0.13 meV per atom in nine of ten, but about one magnetic run in fifty ended in another state."}, "notes": ["A learned potential took the relaxation's first steps, and DFT finished it. No distortion of lower symmetry was looked for, except any that an order of spins or orbitals brings, so the crystal may be unstable against one.", "The hull is built from a list of measured and predicted phases of these elements, in the same method. Most of those were relaxed by a learned potential and then loosely by DFT, which in a few left the potential's cell as it was.", "In our tests the cohesive energies of 22 transition metals missed by 0.4 eV per atom on average, and a compound carries its elements' errors in proportion.", "The states at the Fermi level are averaged over about 0.1 eV.", "A label such as O1 counts that element's sites, in the structure's order.", "Through its 9 O, Sr shares faces with 1 Lu and 1 Rh, edges with 6 Sr, 3 Lu and 3 Rh, and corners with 6 Sr. Through its 6 O, Lu shares faces with 2 Sr, edges with 6 Sr, and corners with 6 Rh. Through its 6 O, Rh shares faces with 2 Sr, edges with 6 Sr, and corners with 6 Lu.", "The formation energy is relative to fcc Sr (ferromagnetic in r²SCAN, unlike the real metal; the moments lower that metal by about 8 meV per Sr atom), hcp Lu (ferromagnetic in r²SCAN, unlike the real metal; the moments lower that metal by about 25 meV per Lu atom), fcc Rh and O₂ molecules.", "Our list of phases has no other structure of this formula, so none was compared.", "Without a U, r²SCAN can turn an insulating oxide or halide with moments into a metal.", "The calculation leaves out spin–orbit coupling, which is strong on Rh, and can change or remove the moments, and with them the order and any gap.", "r²SCAN can give a metal moments that are too large, or that the real one lacks, and can choose the wrong order."], "values": {"formation_energy_eV_per_atom": -2.561, "energy_above_hull_meV_per_atom": 0, "cohesive_energy_eV_per_atom": 5.6, "band_gap_eV": 0.0, "states_at_fermi_level_per_eV_per_atom": 0.36, "unenhanced_sommerfeld_coefficient_mJ_per_K2_per_mol_of_atoms": 0.85, "density_g_per_cm3": 6.88, "volume_Å3_per_atom": 13.26, "magnetic_order": "ferromagnetic", "kind_of_order_is_decided_in_this_method": true, "net_moment_μB_per_formula_unit": 2.0, "dimensions_of_bonding": 3, "is_polar": false, "nearest_neighbours_Å": {"Rh–O": 1.95, "Lu–O": 2.16, "Sr–O": 2.55}, "neighbours": {"Sr": "9 O at 2.55 to 3.10 Å [1 more O at 3.20 Å]", "Lu": "6 O at 2.16 Å [LuO₆ octahedron]", "Rh": "6 O (4 at 1.95 and 2 at 1.96 Å) [RhO₆ octahedron]", "O1": "1 Rh at 1.95 Å, 1 Lu at 2.16 Å and 3 Sr (1 at 2.55, 1 at 2.68 and 1 at 3.10 Å)", "O2": "1 Rh at 1.95 Å, 1 Lu at 2.16 Å and 3 Sr (1 at 2.57, 1 at 2.77 and 1 at 2.87 Å)", "O3": "1 Rh at 1.96 Å, 1 Lu at 2.16 Å and 3 Sr (1 at 2.56, 1 at 2.78 and 1 at 2.83 Å)"}, "shortest_distances_of_other_pairs_Å": {"Sr–Rh": 3.38, "Sr–Lu": 3.39}, "lowest_mixture_of_other_formulas": [{"formula": "Sr2RhO4", "space_group": "I4_1/acd", "share_of_atoms": 0.35, "formation_energy_eV_per_atom": -2.217, "structure_is_from": "the Materials Project"}, {"formula": "Lu2O3", "space_group": "Ia-3", "share_of_atoms": 0.25, "formation_energy_eV_per_atom": -3.86, "structure_is_from": "the Materials Project"}, {"formula": "SrRhO3", "space_group": "Cmcm", "share_of_atoms": 0.25, "formation_energy_eV_per_atom": -1.853, "structure_is_by_analogy": true}, {"formula": "SrO2", "space_group": "C2/c", "share_of_atoms": 0.15, "formation_energy_eV_per_atom": -2.097, "structure_is_from": "OQMD"}], "energy_above_that_mixture_meV_per_atom": -42}, "structure": {"cell": {"a": 5.728, "b": 5.726, "c": 9.887, "beta": 125.11}, "sites": [["Sr", "4e", 0.2563, 0.0269, 0.751], ["Lu", "2a", 0, 0, 0], ["Rh", "2d", 0.5, 0, 0.5], ["O", "4e", 0.2002, 0.0106, 0.2629], ["O", "4e", 0.2651, 0.7073, 0.0326], ["O", "4e", 0.3279, 0.2306, 0.0333]], "relaxed_in": "r²SCAN", "before_relaxation": {"source": "a guess, made by putting other elements into another crystal's structure, and relaxing or resizing it with learned potentials", "space_group": "P2_1/c", "cell": {"a": 5.72, "b": 5.722, "c": 9.877, "beta": 125.1}, "sites": [["Sr", "4e", 0.256, 0.0286, 0.751], ["Lu", "2a", 0, 0, 0], ["Rh", "2d", 0.5, 0, 0.5], ["O", "4e", 0.1989, 0.0123, 0.2622], ["O", "4e", 0.2621, 0.7054, 0.0327], ["O", "4e", 0.3304, 0.2284, 0.0338]]}}, "notes_on_the_results": {"notes": ["The SrO₂ in the mixture lies 9 meV per atom below a measured form, which is in space group I4/mmm (COD 1010114).", "The relaxed crystal is itself among the listed phases, one built by analogy with a form of Sr₂LuIrO₆."]}, "run_times": {"relaxation_and_ground_state": ["The learned potential PET-MAD, first guess at the structure, which DFT may not use (20 atoms): 14 s on 4 vCPUs (AMD EPYC).", "r²SCAN single point, 2 runs (20 atoms): 27 s (96 k-points, light settings) and 36 s (36 k-points, spin-polarised) on 4 vCPUs (Intel Xeon).", "r²SCAN single point, 18 runs (spin-polarised): from 7 s (20 atoms, 96 k-points, light settings) to 2.1 min (80 atoms, 100 k-points) on 16 vCPUs, summing to 12 min.", "r²SCAN relaxation, 5 runs (spin-polarised): from 30 s (20 atoms, 150 k-points, 5 steps) to 2.0 min (40 atoms, 80 k-points, 12 steps) on 16 vCPUs (AMD EPYC), summing to 6.8 min.", "r²SCAN single point with band energies, 2 runs (20 atoms, 400 k-points, spin-polarised): 32 s (bands at 20 k-points) and 39 s (bands at 226 k-points) on 16 vCPUs (AMD EPYC).", "Together these used 5.4 vCPU-hours."]}}